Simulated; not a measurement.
{"formula": "Sc4MgRhCu2", "space_group": "R-3m", "property": "electric field gradients and quadrupole couplings", "method": {"name": "r²SCAN", "program": "dft", "known_error": "In our tests on 74 crystals, 83 quadrupole couplings of various elements lay typically 10% from the measured ones, and within 25% four times in five, though small ones can be far off."}, "notes": ["The gradients are for atoms at rest. Vzz is the tensor's principal value of largest size. A coupling is the size of eQVzz/h, for the isotope's tabulated quadrupole moment Q (Stone, IAEA, INDC(NDS)-0833, 2021). A site's number counts its element's sites in the structure's order."], "caution": "Some of these results are doubtful; see the notes after them.", "values": {"sites": {"Sc1": {"Vzz_1e21_V_per_m2": 0.79, "asymmetry": 0.0, "isotope": "45Sc", "quadrupole_coupling_size_MHz": 4.21, "highest_NQR_line_MHz": 0.903}, "Sc2": {"Vzz_1e21_V_per_m2": -1.25, "asymmetry": 0.0, "isotope": "45Sc", "quadrupole_coupling_size_MHz": 6.64, "highest_NQR_line_MHz": 1.42}, "Mg": {"Vzz_1e21_V_per_m2": -0.92, "asymmetry": 0.0, "isotope": "25Mg", "quadrupole_coupling_size_MHz": 4.4, "highest_NQR_line_MHz": 1.32}, "Rh": {"Vzz_1e21_V_per_m2": 4.28, "asymmetry": 0.0}, "Cu": {"Vzz_1e21_V_per_m2": 0.01}}}, "structure": {"cell": {"a": 4.677, "c": 23.1}, "sites": [["Sc", "6c", 0, 0, 0.1323], ["Sc", "6c", 0, 0, 0.3849], ["Mg", "3a", 0, 0, 0], ["Rh", "3b", 0, 0, 0.5], ["Cu", "6c", 0, 0, 0.2591]], "relaxed_in": "r²SCAN", "starting_structure": "a calculated one from the Alexandria database"}, "ground_state": {"method": "r²SCAN", "program": "dft", "energy_above_hull_meV_per_atom": 37, "magnetic_order": "none"}, "notes_on_the_results": {"notes": ["At Cu, a coarser mesh of k-points changes the gradient by 73%.", "By Löwdin's projections, Cu's d orbitals hold 9.70 electrons, and dxy + dx²−y² − (dxz + dyz)/2 − dz² is −0.01, with z along the axis of Vzz. These counts move charge from anions to cations, so they compare only between sites with like neighbours, and to about 0.03 electron. A positive imbalance makes Vzz more positive, but uneven p orbitals, which aren't counted, often outweigh it.", "At Sc1, Sc2, Mg and Rh, a coarser mesh of k-points may change the gradient by up to a quarter, or by 0.04 × 10²¹ V/m² where it is small.", "At Cu the asymmetry comes out as 0.00, with Vzz along c (towards a neighbouring Sc), and 63Cu's coupling and highest NQR line as 0.047 and 0.023 MHz. Only Vzz is given as a value, and it shows only that the gradient is near zero, since in a metal so small a one may be mostly the k-mesh's noise."]}, "run_times": {"this_property": ["r²SCAN single point with electric field gradients, 2 runs (8 atoms): 9 s (1,372 k-points) and 14 s (2,916 k-points) on 16 vCPUs (AMD EPYC).", "r²SCAN single point (8 atoms, 784 k-points): 28 s on 4 vCPUs (AMD EPYC).", "Together these used 8.0 vCPU-minutes."]}}